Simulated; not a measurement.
{"series": "Guests making the same hops into vacancies of amorphous Ta₄N, in which only the guest changes", "guest": "Y", "host": "amorphous Ta₄N", "what": "One Y atom on a site of Ta, hopping into a vacancy of that site's element beside it. A real glass needn't diffuse by vacancies, which can close up, above all when it's warm.", "method": "Plane-wave PAW DFT in our DFT code, in neutral cells at the host's own lattice, with a Gaussian smearing of 0.1 eV and no vibrational terms. r²SCAN relaxed the atoms to about 0.025 eV/Å, and ran climbing-image elastic bands to 0.06, at the one k-point (¼, ¼, ¼) and without the program's default test that a top has only one unstable direction. Its energies are single points with a search for lower electronic states, on a shifted 2×2×2 mesh, with a smooth cutoff centred on 510 eV, and are extrapolated to no smearing. PBEsol and RPBE have the same structures, scaled to the host's volume in that functional, with no relaxation or search of their own, so a very low barrier can come out negative. They start from r²SCAN's state, or for a foreign guest from V to Ni afresh, with a moment on it.", "search": "The learned potential PET-MAD-S 1.6 tried 24 random vacancies, each with up to three of its nearest like atoms. 21 stayed open at both ends of a hop with a barrier, and each took its easiest such hop. r²SCAN ran 12 of them for the host's own atom, and these are among those that it confirmed. So they aren't a fair sample of all its sites, and probably favour that atom over a guest. A guest starts from that atom's band. The potential also relaxed three bowed paths for it, and r²SCAN ran the lowest that went another way, if that was about as low. Other neighbours' hops, and the vacancy's way back round the guest, weren't tried.", "definitions": "The substitution energy is that of exchanging a host atom for the guest, with both elements as reservoirs. It and the binding count from any lower state to which the host relaxed once its atom was put back (host_settled_by_eV). A vacancy's formation energy is against its own element too. The binding is positive where the guest makes the vacancy cheaper to form. The barrier is the path's top over its start. The activation over the host's own atom is the guest's barrier, less that atom's on the same hop and less the binding. An element's reference is its crystal, relaxed in each functional: hexagonal close-packed Y (μB an atom: 0.7 in r²SCAN, though the real metal is no magnet); body-centred cubic Ta. A rate is (kT/h) exp(−barrier/kT), with that prefactor assumed, for a guest that is already at the start. It ignores the hop back, and so is no rate of diffusion. Neighbours lie within 0.45 Å of the sum of the two covalent radii. Charges and volumes are Bader's, and are null where the program warned of unstable basins at or beside the guest, and for Be, whose charges proved erratic. Moments are Hirshfeld's, and in a host that is otherwise no magnet a small one on the cell alone may be an artefact. atoms_near lists those within 3.6 Å of the guest, by their x, y and z from it in Å. band is at the one k-point, and gives each image's distance of the guest from its start in Å, and its energy in eV. Of the other bands, an unfinished one was usually stopped as too high, so its top is no saddle, and one to no well ends under 0.05 eV below its top. band's_warnings are the program's own codes. estimated_change_at_a_relaxed_volume_eV comes from the pressures and the bulk modulus, and isn't included in any value.", "lab_check": "This sort of host hasn't been checked. In metallic glasses, changes between guests in the main method's mean activation over the host's own atom missed those in measured activation energies of diffusion by 105% of their size.", "known_errors": "Sites differ, and one guest's barriers in one host scatter by a median 60% of their mean. A missed path leaves a barrier too high. Twice as many bowed paths from another seed moved 48 barriers by a mean of 0.000 eV (0.0% of their mean size). Going from the one k-point to the mesh moved 1309 barriers of voids and vacancies by a mean of 0.05 eV (5% of their mean size), and a 3×3×3 mesh then moved 16 voids' barriers by a mean of 0.02 eV (1% of their mean size). VASP's r²SCAN, on the same structures, differed from 23 barriers by a mean of 0.005 eV (0.5% of their mean size). The test of a top's order left 13 voids' barriers unchanged, 12 of them in metallic glasses. Three more, in trial cells of nitrides, gave no comparison, as the repeat found a lower start. No larger cell was tried.", "the_host": {"cells": "3 periodic cells with no surface, chosen from four or five for a low energy and no strong Bragg peak, though so small a cell can be partly ordered or demixed. Learned potentials quenched them from the melt (NEP89, under 1 GPa, at about 200 K/ps; PET-MAD-S 1.6 at about 300 K/ps), with springs to keep hot anions from pairing. The learned PET-MAD-S 1.6 annealed each briefly and kept whichever of 650 or more local disturbances, swaps of unlike atoms among them, lowered it, and r²SCAN relaxed it to about zero stress. Such a glass can still settle further, and a deposited film can be more porous, less pure or crystalline.", "atoms_in_a_cell": {"N": 20, "Ta": 80}, "in_r²SCAN_without_spin": {"density_g_cm3": 15.5, "one_cell's_rough_bulk_modulus_GPa": 220, "states_at_the_Fermi_level_per_eV_and_atom": 0.56, "mean_Bader_charges_e": {"N": -1.79, "Ta": 0.45}}}, "over_the_hops": {"on_Ta_sites": {"substitution_energy_eV": {"count": 4, "mean": {"r²SCAN": 1.34, "PBEsol": 1.15, "RPBE": 1.22}, "r²SCAN's_range": [0.77, 2.69], "r²SCAN's_standard_error": 0.45, "methods'_agreement_beyond_0.05_eV": {"on_each_member's_sign": {"agree": 4, "disagree": 0}, "on_each_pair's_order": {"agree": 5, "disagree": 0, "too_close_to_tell": 1}}}, "binding_to_the_vacancy_eV": {"count": 2, "mean": {"r²SCAN": 0.93, "PBEsol": 0.85, "RPBE": 0.89}, "r²SCAN's_range": [0.33, 1.53], "r²SCAN's_standard_error": 0.6, "methods'_agreement_beyond_0.05_eV": {"on_each_member's_sign": {"agree": 2, "disagree": 0}, "on_each_pair's_order": {"agree": 1, "disagree": 0}}}, "barrier_eV": {"count": 1, "mean": {"r²SCAN": 0.18, "PBEsol": 0.22, "RPBE": 0.25}, "methods'_agreement_beyond_0.05_eV": {"on_each_member's_sign": {"agree": 1, "disagree": 0}}}, "activation_over_the_host's_own_atom_eV": {"count": 1, "mean": {"r²SCAN": -1.71, "PBEsol": -1.51, "RPBE": -1.56}, "methods'_agreement_beyond_0.05_eV": {"on_each_member's_sign": {"agree": 1, "disagree": 0}}}}}, "hops": [{"hop": 1, "cell": 1, "between_sites_of": "Ta", "barrier_eV": {"r²SCAN": 0.18, "PBEsol": 0.22, "RPBE": 0.25}, "end_over_start_eV": {"r²SCAN": -0.95, "PBEsol": -0.98, "RPBE": -0.84}, "substitution_energy_eV": {"r²SCAN": 0.77, "PBEsol": 0.59, "RPBE": 0.65}, "binding_to_the_vacancy_eV": {"r²SCAN": 0.33, "PBEsol": 0.27, "RPBE": 0.3}, "activation_over_the_host's_own_atom_eV": {"r²SCAN": -1.71, "PBEsol": -1.51, "RPBE": -1.56}, "barrier_of_the_host's_own_atom_eV": {"r²SCAN": 1.56, "PBEsol": 1.47, "RPBE": 1.51}, "vacancy's_formation_energy_with_no_guest_eV": {"r²SCAN": 3.41, "PBEsol": 3.53, "RPBE": 2.99}, "log10_of_the_hop's_rate_per_s": {"100 °C": {"r²SCAN": 10.5, "PBEsol": 9.9, "RPBE": 9.5, "spread": 1.0}, "400 °C": {"r²SCAN": 11.8, "PBEsol": 11.5, "RPBE": 11.3, "spread": 0.5}}, "in_r²SCAN": {"with_no_vacancy": {"distance_from_the_site_Å": 0.2, "neighbours": {"N": {"count": 2, "shortest_Å": 2.33, "mean_Å": 2.39}, "Ta": {"count": 13, "shortest_Å": 2.91, "mean_Å": 3.19}}, "charge_e": 1.44, "volume_Å³": 14.0, "moment_μB": 0.0}, "at_the_start": {"neighbours": {"N": {"count": 2, "shortest_Å": 2.23, "mean_Å": 2.29}, "Ta": {"count": 12, "shortest_Å": 2.94, "mean_Å": 3.23}}, "charge_e": 1.58, "volume_Å³": 14.1, "moment_μB": 0.0, "atoms_near": "N -1.95 0.98 -0.48; N -0.32 -0.92 -2.14; Ta 1.39 2.43 0.88; Ta 2.03 -2.15 0.56; Ta -2.38 -0.67 -1.81; Ta 2.93 0.65 -0.72; Ta -0.38 1.37 2.86; Ta -2.94 0.27 1.24; Ta -1.45 2.79 0.64; Ta 1.75 -1.24 -2.49; Ta -0.38 -2.93 -1.56; N 1.92 0.92 -2.59; Ta 0.02 -1.86 2.80; Ta -1.51 -3.03 0.95; Ta 2.67 0.12 2.32"}, "at_the_top": {"neighbours": {"N": {"count": 3, "shortest_Å": 2.17, "mean_Å": 2.35}, "Ta": {"count": 15, "shortest_Å": 2.86, "mean_Å": 3.52}}, "charge_e": 1.69, "volume_Å³": 14.2, "moment_μB": 0.0, "atoms_near": "N -2.11 0.51 0.08; N -0.48 -1.43 -1.65; N 1.73 0.43 -1.95; Ta 1.27 2.05 1.52; Ta 2.89 0.20 -0.13; Ta -2.56 -1.16 -1.24; Ta 1.67 -1.77 -1.96; Ta -1.62 2.39 1.25; Ta 1.83 -2.52 1.10; Ta -3.02 -0.22 1.78; Ta -0.51 0.89 3.38; Ta -0.51 -3.39 -1.00"}, "moving_most_across_the_top": "the guest", "at_the_end": {"neighbours": {"N": {"count": 3, "shortest_Å": 2.29, "mean_Å": 2.31}, "Ta": {"count": 13, "shortest_Å": 3.05, "mean_Å": 3.29}}, "charge_e": 1.69, "volume_Å³": 13.6, "moment_μB": 0.0}, "jump_Å": 2.27, "neighbours_left_behind": 7, "other_atoms_that_moved_over_1_Å": [], "band": [[0.0, 0.0], [0.5, 0.19], [0.7, 0.23], [1.0, 0.21], [1.6, -0.18], [2.0, -0.74], [2.3, -0.92]], "moved_with_spin": false, "rise_in_the_cell's_pressure_from_start_to_top_GPa": -0.13, "estimated_change_at_a_relaxed_volume_eV": {"barrier": 0.01}}}, {"hop": 2, "cell": 1, "between_sites_of": "Ta", "no_barrier": "From both sites the guest relaxed to within 1 Å of one place, so it makes no hop between them.", "substitution_energy_eV": {"r²SCAN": 0.93, "PBEsol": 0.8, "RPBE": 0.89}, "binding_to_the_vacancy_eV": {"r²SCAN": 1.53, "PBEsol": 1.42, "RPBE": 1.48}, "barrier_of_the_host's_own_atom_eV": {"r²SCAN": 0.37, "PBEsol": 0.37, "RPBE": 0.33}, "vacancy's_formation_energy_with_no_guest_eV": {"r²SCAN": 1.6, "PBEsol": 1.64, "RPBE": 1.47}, "in_r²SCAN": {"with_no_vacancy": {"distance_from_the_site_Å": 0.3, "neighbours": {"N": {"count": 2, "shortest_Å": 2.38, "mean_Å": 2.38}, "Ta": {"count": 13, "shortest_Å": 2.72, "mean_Å": 3.21}}, "charge_e": 1.33, "volume_Å³": 14.0, "moment_μB": 0.0}, "at_the_start": {"neighbours": {"N": {"count": 2, "shortest_Å": 2.35, "mean_Å": 2.49}, "Ta": {"count": 13, "shortest_Å": 3.01, "mean_Å": 3.3}}, "charge_e": 1.58, "volume_Å³": 14.8, "moment_μB": 0.0, "atoms_near": "N -2.11 0.24 -1.01; N 0.29 2.17 -1.44; Ta -2.39 -1.76 -0.51; Ta 0.68 2.90 0.72; Ta 2.75 0.82 1.12; Ta 2.68 -1.47 -0.73; Ta -1.80 2.30 -1.34; Ta 0.61 1.11 3.03; Ta -0.52 -3.05 1.11; Ta 2.25 1.59 -1.83; Ta -0.23 -2.51 -2.16; Ta 1.67 -1.55 2.46; Ta -1.63 -0.46 -3.01; Ta -3.32 0.74 0.70"}}}, {"hop": 3, "cell": 2, "between_sites_of": "Ta", "no_barrier": "From both sites the guest relaxed to within 1 Å of one place, so it makes no hop between them.", "no_binding": "The guest's places with and without the vacancy are 3.0 Å apart, so the difference between two sites would count as binding.", "doubts": ["At the start, the guest lies over 1 Å from its place in the hop of the host's own atom."], "substitution_energy_eV": {"r²SCAN": 0.96, "PBEsol": 0.83, "RPBE": 0.87}, "barrier_of_the_host's_own_atom_eV": {"r²SCAN": 0.56, "PBEsol": 0.56, "RPBE": 0.53}, "vacancy's_formation_energy_with_no_guest_eV": {"PBEsol": 4.45, "RPBE": 4.03}, "in_r²SCAN": {"with_no_vacancy": {"distance_from_the_site_Å": 0.5, "neighbours": {"N": {"count": 2, "shortest_Å": 2.24, "mean_Å": 2.35}, "Ta": {"count": 13, "shortest_Å": 2.79, "mean_Å": 3.26}}, "charge_e": 1.35, "volume_Å³": 14.0, "moment_μB": 0.0}, "at_the_start": {"neighbours": {"N": {"count": 2, "shortest_Å": 2.23, "mean_Å": 2.31}, "Ta": {"count": 13, "shortest_Å": 2.99, "mean_Å": 3.24}}, "charge_e": 1.44, "volume_Å³": 14.5, "moment_μB": 0.0, "atoms_near": "N 0.38 -2.13 0.53; N 1.47 -0.40 -1.83; Ta 2.13 1.45 1.51; Ta -2.58 -0.48 -1.43; Ta -2.46 1.74 0.46; Ta -1.15 1.94 -2.15; Ta 2.20 -1.49 1.63; Ta -0.06 3.10 0.30; Ta 1.79 1.93 -1.88; Ta -1.44 -2.90 -0.37; Ta -0.79 -1.82 2.65; Ta 1.58 -2.60 -1.34; Ta 0.09 -0.50 -3.30; Ta 3.29 -0.28 -0.97"}}}, {"hop": 4, "cell": 3, "between_sites_of": "Ta", "no_barrier": "From both sites the guest relaxed to within 1 Å of one place, so it makes no hop between them.", "no_binding": "The guest's places with and without the vacancy are 2.4 Å apart, so the difference between two sites would count as binding.", "doubts": ["At the start, the guest lies over 1 Å from its place in the hop of the host's own atom."], "substitution_energy_eV": {"r²SCAN": 2.69, "PBEsol": 2.4, "RPBE": 2.47}, "barrier_of_the_host's_own_atom_eV": {"r²SCAN": 0.63, "PBEsol": 0.56, "RPBE": 0.64}, "vacancy's_formation_energy_with_no_guest_eV": {"r²SCAN": 2.87, "PBEsol": 2.98, "RPBE": 2.57}, "in_r²SCAN": {"with_no_vacancy": {"distance_from_the_site_Å": 0.2, "neighbours": {"N": {"count": 2, "shortest_Å": 2.19, "mean_Å": 2.19}, "Ta": {"count": 11, "shortest_Å": 2.68, "mean_Å": 3.07}}, "charge_e": 1.08, "volume_Å³": 13.7, "moment_μB": 0.0}, "at_the_start": {"neighbours": {"N": {"count": 2, "shortest_Å": 2.25, "mean_Å": 2.35}, "Ta": {"count": 12, "shortest_Å": 3.01, "mean_Å": 3.29}}, "charge_e": 1.61, "volume_Å³": 14.7, "moment_μB": 0.0, "atoms_near": "N 0.45 -2.15 0.50; N -0.71 1.42 -1.88; Ta -1.04 2.80 -0.37; Ta -1.73 -2.48 0.56; N -3.03 -0.62 -0.05; Ta -0.87 -0.27 -3.04; Ta 1.41 -1.95 -2.08; Ta 1.85 2.65 0.22; Ta -0.26 2.15 2.46; Ta 2.67 -1.89 0.70; Ta 2.24 0.58 2.43; N -1.61 0.51 2.92; Ta -2.92 0.98 1.38; Ta 1.35 1.93 -2.42; Ta 3.41 0.19 -0.86"}}}], "run_times": ["r²SCAN relaxations and elastic bands in our DFT code, for a hop into a vacancy, 7 runs (99 atoms): 29 to 48 s each on one H100.", "searches for lower electronic states, and single points in r²SCAN, PBEsol and RPBE, in our DFT code, 6 runs (99 to 100 atoms): 51 to 147 s each on one H200.", "a search for paths on the learned potential PET-MAD-S 1.6, 4 runs (99 atoms): 41 to 486 s each on 4 vCPUs (AMD EPYC, Intel Xeon).", "searches for lower electronic states, and single points in r²SCAN, PBEsol and RPBE, in our DFT code, 9 runs (99 to 100 atoms): 53 to 156 s each on one H100.", "r²SCAN relaxations in our DFT code, of a guest on the host's site, 4 runs (100 atoms): 376 to 460 s each on 8 vCPUs (AMD EPYC 9755).", "r²SCAN relaxations and elastic bands in our DFT code, for a hop into a vacancy (99 atoms): 36 s on one H200.", "r²SCAN relaxation of an element's crystal in our DFT code, 2 runs (1 to 2 atoms): 11 to 22 s each on 8 vCPUs (AMD EPYC).", "PBEsol relaxation of an element's crystal in our DFT code, 2 runs (1 to 2 atoms): 8 to 14 s each on 8 vCPUs (AMD EPYC).", "RPBE relaxation of an element's crystal in our DFT code, 2 runs (1 to 2 atoms): 9 to 13 s each on 8 vCPUs (AMD EPYC)."]}